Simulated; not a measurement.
{"formula": "Na2SO3", "space_group": "P-3", "property": "relaxed structure and ground state", "method": {"name": "r²SCAN+D4", "program": "dft", "in_general": "The crystal is relaxed with density functional theory in a plane-wave PAW code, using r²SCAN+D4, with spin. That is r²SCAN, a meta-GGA functional, with the D4 correction for dispersion forces. DFT starts from a learned potential's guess (PET-MAD or PET-OMat) where that lies near the starting structure, and from the starting structure too where the guess goes far. A few collinear magnetic orders are tried wherever a moment survives, and the relaxation keeps the starting symmetry unless such an order lowers it. All this is at 0 K, for perfectly ordered crystals, without zero-point energy, spin–orbit coupling or a Hubbard U. D4 adds an attraction between pairs of atoms, whose strength goes by their elements, their numbers of neighbours and their estimated charges, and a term for triples. For many elements the pairs' strength can change abruptly with the number of neighbours, which put steps of up to 40 meV per atom in the energies of their measured crystals as we scaled the cells. Such steps turned up with Be, Na, Mg, K, Ca, Cr, Mn, Fe, Co, Ni, Rb, Sr, Tc, Ru, Pd, In, Sn, Cs, Ba, Eu, Re, Os, Tl and Pb, though seldom with some of them. Smaller ones, of up to about 7 meV per atom, also turned up with some of the other elements, most often Mo and W."}, "notes": ["The dispersion term of r²SCAN+D4 can change abruptly with an atom's number of neighbours. As we scaled measured crystals' cells, this put steps of up to 18 meV per atom in the energies of some with Na. We didn't check this crystal or its elements' references for such a step. One could make its cell and energy wrong."], "structure": {"cell": {"a": 5.433, "c": 6.011}, "sites": [["Na", "1a", 0, 0, 0], ["Na", "1b", 0, 0, 0.5], ["Na", "2d", "1/3", "2/3", 0.1602], ["S", "2d", "1/3", "2/3", 0.6626], ["O", "6g", 0.1207, 0.3803, 0.7662]], "relaxed_in": "r²SCAN+D4", "starting_structure": "a calculated one from the Materials Project", "before_relaxation": {"space_group": "P-3", "cell": {"a": 5.523, "c": 6.199}, "sites": [["Na", "1a", 0, 0, 0], ["Na", "1b", 0, 0, 0.5], ["Na", "2d", "1/3", "2/3", 0.1659], ["S", "2d", "1/3", "2/3", 0.6649], ["O", "6g", 0.1208, 0.3823, 0.7652]]}}, "values": {"volume_Å3_per_atom": 12.8, "density_g_per_cm3": 2.72, "formation_energy_eV_per_atom": -1.842, "band_gap_eV": 5.41, "least_direct_gap_eV": 5.69, "magnetic_order": "none"}, "notes_on_the_results": {"notes": ["Relaxed Na₂SO₃: space group P-3, 12 atoms in the primitive cell, 12.80 Å³ per atom, 2.72 g/cm³", "Neighbours: Na1 has 6 O at 2.31 Å [NaO₆ octahedron, angles 87 to 93°]. Na2 has 6 O at 2.43 Å [NaO₆ octahedron, angles 81 to 99°]. Na3 has 6 O (3 at 2.39 and 3 at 2.75 Å) and 2 S at 2.99 and 3.02 Å [3 more O at 3.13 Å]. S has 3 O at 1.53 Å and 2 Na at 2.99 and 3.02 Å. O has 1 S at 1.53 Å and 4 Na (3 at 2.31 to 2.43 and 1 at 2.75 Å). The shortest Na–Na distance is 3.01 Å.", "Formation energy: −1.842 eV per atom, from bcc Na (space group Im-3m), orthorhombic S₈ (space group Fddd) and O₂ molecules.", "Magnetism: no moments survive from a start with parallel spins.", "Band gap (r²SCAN+D4): 5.41 eV, indirect, from A to a point near k = (0.33, 0.33, 0.13). The least direct gap is 5.69 eV, at a point near k = (0.29, 0.29, 0.17). Here k is in the reciprocal axes of the conventional cell."]}, "run_times": {"this_calculation": ["r²SCAN+D4 single point, 2 runs (12 atoms): 12 s (72 k-points, spin-polarised) and 16 s (294 k-points) on 4 vCPUs (Intel Xeon).", "r²SCAN+D4 relaxation (12 atoms, 72 k-points, 5 steps): 13 s on 4 vCPUs (Intel Xeon).", "r²SCAN+D4 single point with band energies, 3 runs (12 atoms, 72 k-points): from 7 s (bands at 89 k-points) to 14 s (bands at 40 k-points) on 4 vCPUs, summing to 28 s.", "Together these used 4.6 vCPU-minutes."]}}